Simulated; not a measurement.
{"formula": "La4AuAl", "space_group": "P2_1/m", "property": "Mössbauer parameters", "of": {"nucleus": "197Au"}, "method": {"name": "r²SCAN", "program": "dft", "known_error": "Those of linear gold(I) were 11 to 38% too small, and those of square-planar gold(III) up to 1.9 mm/s off, most of all where the measured one is near zero."}, "notes": ["Spin–orbit coupling is left out, which can move the gradients at and beside Au. In our tests it moved some heavy elements' by next to nothing, and Bi's in Bi₂Se₃ by over half.", "The line was fitted to shifts from −1.47 to +2.45 mm/s, so one outside that range may be further off."], "structure": {"cell": {"a": 5.522, "b": 7.277, "c": 9.155, "beta": 97.58}, "sites": [["La", "2e", 0.1875, 0.25, 0.0589], ["La", "2e", 0.7852, 0.25, 0.6162], ["La", "4f", 0.3134, 0.5202, 0.7176], ["Au", "2e", 0.6698, 0.25, 0.9413], ["Al", "2e", 0.2331, 0.25, 0.4156]], "relaxed_in": "r²SCAN", "starting_structure": "a calculated one from the Alexandria database"}, "values": {"sites": {"Au": {"isomer_shift_mm_per_s": null, "quadrupole_splitting_mm_per_s": 3.54, "Vzz_1e21_V_per_m2": 32.2, "asymmetry": 0.48, "Vzz_axis": "along a"}}}, "ground_state": {"method": "r²SCAN", "program": "dft", "energy_above_hull_meV_per_atom": 42, "magnetic_order": "none"}, "notes_on_the_results": {"notes": ["The parameters are for atoms at rest. Velocities are for the γ ray of 77.3 keV. The splitting has the sign of eQVzz, for the ground level's tabulated quadrupole moment Q of +547 mb (Stone, IAEA, INDC(NDS)-0833, 2021).", "At Au the isomer shift comes out as +6.94 mm/s.", "By Löwdin's projections in the DFT code, Au's d orbitals hold 9.54 electrons, and dxy + dx²−y² − (dxz + dyz)/2 − dz² is +0.05, with z along the axis of Vzz. These counts move charge from anions to cations, so they compare only between sites with like neighbours, and to about 0.03 electron. A positive imbalance makes Vzz more positive, but uneven p orbitals, which aren't counted, often outweigh it.", "The isomer shift is against a source in Pt, from the density at the nucleus by a straight line that is fitted to the measured shifts of 12 sites. It misses those by nearly a fifth of their range, so the shift isn't given as a value."]}, "run_times": {"this_property": ["r²SCAN single point with electric field gradients (12 atoms, 540 k-points): 2.7 min on 4 vCPUs (Intel Xeon).", "r²SCAN single point with electric field gradients on a coarser k-mesh as a check (12 atoms, 270 k-points): 86 s on 4 vCPUs (Intel Xeon).", "r²SCAN single point (12 atoms, 270 k-points): 25 s on 16 vCPUs (AMD EPYC).", "Together these used 23 vCPU-minutes."]}}